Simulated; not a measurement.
{"formula": "HfP", "space_group": "R3m", "property": "electric field gradients and quadrupole couplings", "method": {"name": "r²SCAN", "program": "dft", "known_error": "In our tests on 74 crystals, 83 quadrupole couplings of various elements lay typically 10% from the measured ones, and within 25% four times in five, though small ones can be far off."}, "notes": ["The gradients are for atoms at rest. Vzz is the tensor's principal value of largest size. A coupling is the size of eQVzz/h, for the isotope's tabulated quadrupole moment Q (Stone, IAEA, INDC(NDS)-0833, 2021). A site's number counts its element's sites in the structure's order.", "Spin–orbit coupling is left out, which can move the gradients at and beside Hf. In our tests it moved some heavy elements' by next to nothing, and Bi's in Bi₂Se₃ by over half."], "caution": "Some of these results are doubtful; see the notes after them.", "values": {"sites": {"Hf1": {"Vzz_1e21_V_per_m2": -4.93, "asymmetry": 0.0, "Vzz_axis": "along c", "isotope": "177Hf", "quadrupole_coupling_size_MHz": 402, "highest_NQR_line_MHz": 86.1}, "Hf2": {"Vzz_1e21_V_per_m2": -6.91, "asymmetry": 0.0, "Vzz_axis": "along c", "isotope": "177Hf", "quadrupole_coupling_size_MHz": 563, "highest_NQR_line_MHz": 121}, "P1": {"Vzz_1e21_V_per_m2": 0.07, "asymmetry": 0.0}, "P2": {"Vzz_1e21_V_per_m2": 1.29, "asymmetry": 0.0}}}, "structure": {"cell": {"a": 3.628, "c": 18.942}, "sites": [["Hf", "3a", 0, 0, 0], ["Hf", "3a", 0, 0, 0.1773], ["P", "3a", 0, 0, 0.4209], ["P", "3a", 0, 0, 0.5896]], "relaxed_in": "r²SCAN", "starting_structure": "a calculated one from the Alexandria database"}, "ground_state": {"method": "r²SCAN", "program": "dft", "energy_above_hull_meV_per_atom": 54, "magnetic_order": "none"}, "notes_on_the_results": {"notes": ["At P1 and P2, a coarser mesh of k-points may change the gradient by up to a quarter, or by 0.04 × 10²¹ V/m² where it is small.", "The remaining notes are on the crystal's structure and ground state.", "The crystal lies 54 meV per atom above another structure of this formula, one from the Materials Project in space group P6_3/mmc."]}, "run_times": {"this_property": ["r²SCAN single point with electric field gradients, 2 runs (4 atoms): 10 s (6,250 k-points) and 36 s (16,384 k-points) on 16 vCPUs (AMD EPYC)."]}}